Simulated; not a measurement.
{"formula": "LaMg4In15", "space_group": "P4/mmm", "property": "optical response and colour of a metal", "method": {"name": "r²SCAN", "program": "dft", "known_error": "In our tests on 21 metals, its reflectance near 633 nm missed the measured one by 4 percentage points in the median, but by 19 to 28 in copper, TiN and AuAl₂, and in an earlier test by 38 in VN."}, "notes": ["The spectrum is that of independent particles, without local fields or spin–orbit coupling. The free electrons' damping isn't calculated, but taken as 0.1 eV. The transitions between bands are smeared by 0.1 eV, and their lifetimes, which would smooth peaks and dips, are left out.", "A reflectance is a flat surface's at normal incidence, and the colour is that of its mirror reflection in daylight. They and ε are means over polarisations. The film is free-standing and has that mean ε, and the sunlight is AM1.5G. The sphere is far smaller than the wavelength, and a value for a range is a mean over photon energy.", "r²SCAN misplaces the f levels of La, so the transitions from or to them are unreliable.", "The lowest plasmon is taken as the first energy at which ε₁ rises through zero with an ε₂ under 2, or under 5 if that zero is sharp. The strongest peak of energy loss can lie far higher. Over 8 eV ε₁ often grazes zero, so the plasmon can be many eV wide, and another zero could have counted. Its energy hasn't been tested against measurement."], "structure": {"cell": {"a": 4.62, "c": 23.276}, "sites": [["La", "1a", 0, 0, 0], ["Mg", "2g", 0, 0, 0.2028], ["Mg", "2g", 0, 0, 0.4022], ["In", "1c", 0.5, 0.5, 0], ["In", "2e", 0, 0.5, 0.5], ["In", "2h", 0.5, 0.5, 0.2048], ["In", "2h", 0.5, 0.5, 0.4022], ["In", "4i", 0, 0.5, 0.108], ["In", "4i", 0, 0.5, 0.3029]], "relaxed_in": "r²SCAN", "starting_structure": "a calculated one from the Alexandria database"}, "values": {"unscreened_plasma_energy_of_free_electrons_eV": 6.0, "least_unscreened_plasma_energy_over_polarisations_eV": 4.91, "polarisation_of_plasmon_and_onset": "across c", "lowest_plasmon_eV": 11.48, "interband_onset_eV": null, "reflectance_percent": {"450 nm": 84, "550 nm": 86, "633 nm": 87, "650 nm": 87}, "permittivity_at_633_nm": {"ε1": -36, "ε2": 18}, "interband_ε2": {"0.5 eV": 208, "0.75 eV": 128, "1 eV": 81, "1.25 eV": 55, "1.5 eV": 37, "2 eV": 17, "3 eV": 6.3, "5 eV": 1.8}, "plasmonic_quality_−ε1/ε2_at_633_nm": 2.0, "colour_CIELAB": {"L*": 94, "a*": 0, "b*": 1, "C*": 1}, "sunlight_absorbed_by_an_opaque_piece_percent": 14, "daylight_through_a_10_nm_film_percent": 16, "width_of_hyperbolic_range_eV": 0.0, "absorption_of_a_small_sphere_in_water_um2_per_um3": {"400 to 700 nm": 5.8, "700 to 1350 nm": 1.2}, "mean_interband_ε2_from_800_to_2500_nm": 92}, "ground_state": {"method": "r²SCAN", "program": "dft", "energy_above_hull_meV_per_atom": 29, "magnetic_order": "none"}, "notes_on_the_results": {"notes": ["The free electrons' plasma energy is 6.00 eV (6.5 across c and 4.9 along c). The plasmon is given for light polarised across c, where the crystal conducts best. With the transitions between bands, the lowest plasmon lies at 11.48 eV, where that polarisation's ε₁ rises through zero and ε₂, with the free electrons' part, is 0.11.", "For light polarised across c, the ε₂ of the transitions between bands is already over 1 at 0.3 eV, the lowest energy that is looked at, so no onset is given. A clear window, in which it stays under 1 just above the plasmon, is looked for only where the plasmon lies under 5 eV.", "The absorption of a small sphere of it in water has no strong, clear peak between 0.5 and 5 eV, but rises to 117 μm² per μm³ by 5 eV. The sphere's plasmon needs ε₁ near −3.5 and a small ε₂."]}, "run_times": {"this_property": ["r²SCAN single point with independent-particle optics (20 atoms, 128 k-points, 64-point k-mesh for the optics, 277 bands, k·p interpolation between the k-points): 2.8 min on 4 vCPUs (AMD EPYC)."]}}